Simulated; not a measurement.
{"formula": "Ba2Pd6ZnB", "space_group": "R-3m", "property": "optical response and colour of a metal", "method": {"name": "r²SCAN", "program": "dft", "known_error": "In our tests on 21 metals, its reflectance near 633 nm missed the measured one by 4 percentage points in the median, but by 19 to 28 in copper, TiN and AuAl₂, and in an earlier test by 38 in VN."}, "notes": ["The spectrum is that of independent particles, without local fields or spin–orbit coupling. The free electrons' damping isn't calculated, but taken as 0.1 eV. The transitions between bands are smeared by 0.1 eV, and their lifetimes, which would smooth peaks and dips, are left out.", "A reflectance is a flat surface's at normal incidence, and the colour is that of its mirror reflection in daylight. They and ε are means over polarisations. The film is free-standing and has that mean ε, and the sunlight is AM1.5G. The sphere is far smaller than the wavelength, and a value for a range is a mean over photon energy.", "The lowest plasmon is taken as the first energy at which ε₁ rises through zero with an ε₂ under 2, or under 5 if that zero is sharp. The strongest peak of energy loss can lie far higher. Over 8 eV ε₁ often grazes zero, so the plasmon can be many eV wide, and another zero could have counted. Its energy hasn't been tested against measurement."], "values": {"unscreened_plasma_energy_of_free_electrons_eV": 3.16, "least_unscreened_plasma_energy_over_polarisations_eV": 2.99, "polarisation_of_plasmon_and_onset": "none, as they are those of the mean ε", "lowest_plasmon_eV": 10.43, "interband_onset_eV": null, "reflectance_percent": {"450 nm": 50, "550 nm": 53, "633 nm": 54, "650 nm": 52}, "permittivity_at_633_nm": {"ε1": 3.7, "ε2": 24}, "interband_ε2": {"0.5 eV": 16, "0.75 eV": 17, "1 eV": 23, "1.25 eV": 22, "1.5 eV": 19, "2 eV": 25, "3 eV": 11, "5 eV": 5.6}, "colour_CIELAB": {"L*": 78, "a*": 1, "b*": 4, "C*": 4}, "sunlight_absorbed_by_an_opaque_piece_percent": 48, "daylight_through_a_10_nm_film_percent": 25, "width_of_hyperbolic_range_eV": 0.0, "absorption_of_a_small_sphere_in_water_um2_per_um3": {"400 to 700 nm": 18, "700 to 1350 nm": 5.4}, "mean_interband_ε2_from_800_to_2500_nm": 20}, "structure": {"cell": {"a": 5.935, "c": 19.138}, "sites": [["Ba", "6c", 0, 0, 0.2786], ["Pd", "18h", 0.1576, 0.8424, 0.1087], ["Zn", "3a", 0, 0, 0], ["B", "3b", 0, 0, 0.5]], "relaxed_in": "r²SCAN", "starting_structure": "a calculated one from the Alexandria database"}, "ground_state": {"method": "r²SCAN", "program": "dft", "energy_above_hull_meV_per_atom": 44, "magnetic_order": "none"}, "notes_on_the_results": {"notes": ["The free electrons' plasma energy is 3.16 eV (3.2 across c and 3.0 along c). The mean ε₁ first rises through zero at 0.65 eV, but with an ε₂ of 18 that is too damped to count as a plasmon. The lowest zero that is sharp, or has little loss, is the plasmon at 10.43 eV.", "Up to 8 eV, the mean ε₂ of the transitions between bands has local peaks of 22 at 1.0 eV and 24 at 2.0 eV. It is already over 1 at 0.3 eV, the lowest energy that is looked at, so no onset is given. A clear window, in which it stays under 1 just above the plasmon, is looked for only where the plasmon lies under 5 eV.", "At 633 nm, by axis, ε is 4.6 + 29i across c and 1.9 + 15i along c. Depending on the polarisation, it reflects 57% across c and 47% along c, a contrast of 10 points.", "The absorption of a small sphere of it in water has no strong, clear peak between 0.5 and 5 eV, but rises to 70 μm² per μm³ by 5 eV. The sphere's plasmon needs ε₁ near −3.5 and a small ε₂.", "From 4.31 eV to 5.18 eV, ε₁ is negative for one polarisation and positive for another, and that is the widest of several such stretches. But to count as hyperbolic it has to be larger in size than ε₂ in both, and no such range is 0.05 eV wide. Within that stretch it comes nearest at 5.02 eV, where ε is −0.54 + 5.5i across c and 0.59 + 5.8i along c."]}, "run_times": {"this_property": ["r²SCAN single point with independent-particle optics (10 atoms, 320 k-points, 170 bands, k·p interpolation between the k-points): 3.1 min on 4 vCPUs (AMD EPYC)."]}}